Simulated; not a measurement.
{"formula": "C8H10Br3Cu2NO2", "space_group": "P-1", "property": "band gap", "method": {"name": "HSE06, without phonons or spin–orbit coupling, but for the values that name the coupling", "program": "dft", "known_error": "In our tests on 80 compounds of Cu or Ag, HSE06 missed the measured gap by 0.35 eV on average, and was usually too narrow."}, "notes": ["HSE06's band edges were sought on its k-mesh, at points where the ground state's bands lie at or near their edges, and where its own levels pointed to a narrower gap. So a place that symmetry doesn't fix is usually taken from those bands, and is only rough.", "The change that spin–orbit coupling makes to the gap is from HSE06 made self-consistent with it.", "Coordinates of k are in the reciprocal axes of the conventional cell.", "The remaining notes are on the crystal's structure and ground state.", "r²SCAN binds monovalent Cu in halides too weakly against divalent Cu and the metal, by 0.3 to 0.5 eV for each Cu atom in our tests against measurement. So it makes the real CuCl, CuBr and CuI unstable, and halides with less Cu too stable."], "values": {"band_gap_eV": 1.38, "gap_type": "indirect, but nearly direct", "valence_top_at": "zone-boundary point k = (0, 0, 0.5)", "conduction_bottom_at": "near k = (−0.2, 0.39, 0.23)", "least_direct_gap_eV": 1.4, "least_direct_gap_at": "zone-boundary point k = (0, 0.5, 0.5)", "band_gap_with_spin_orbit_eV": 1.37, "least_direct_gap_with_spin_orbit_eV": 1.39}, "structure": {"cell": {"a": 7.763, "b": 8.517, "c": 10.116, "alpha": 86.56, "beta": 71.36, "gamma": 79.53}, "sites": [["N", "2i", 0.1463, 0.0196, 0.2588], ["H", "2i", 0.0763, 0.8715, 0.1364], ["H", "2i", 0.1291, 0.7133, 0.5039], ["H", "2i", 0.2035, 0.1767, 0.3807], ["H", "2i", 0.2624, 0.0324, 0.7568], ["H", "2i", 0.2691, 0.2775, 0.6446], ["H", "2i", 0.2932, 0.427, 0.5123], ["H", "2i", 0.3398, 0.4577, 0.6714], ["H", "2i", 0.3807, 0.8521, 0.2569], ["H", "2i", 0.3646, 0.9147, 0.0903], ["H", "2i", 0.4236, 0.0468, 0.1943], ["Cu", "2i", 0.0577, 0.585, 0.068], ["Cu", "2i", 0.3642, 0.4354, 0.0674], ["C", "2i", 0.0215, 0.9608, 0.2179], ["C", "2i", 0.0907, 0.8064, 0.5814], ["C", "2i", 0.0939, 0.1349, 0.3559], ["C", "2i", 0.164, 0.9854, 0.722], ["C", "2i", 0.222, 0.8682, 0.6195], ["C", "2i", 0.3432, 0.9545, 0.1954], ["C", "2i", 0.3459, 0.3712, 0.5947], ["C", "2i", 0.4239, 0.8109, 0.5572], ["O", "2i", 0.4604, 0.6954, 0.465], ["O", "2i", 0.4605, 0.1345, 0.4118], ["Br", "2i", 0.1275, 0.5449, 0.2852], ["Br", "2i", 0.2047, 0.2624, 0.9718], ["Br", "2i", 0.3493, 0.6817, 0.9004]], "relaxed_in": "r²SCAN+rVV10", "starting_structure": "a measured one from the Crystallography Open Database"}, "ground_state": {"method": "r²SCAN+rVV10", "program": "dft", "energy_above_hull_meV_per_atom": 188, "band_gap_eV": 0.24, "magnetic_order": "none"}, "notes_on_the_results": {"notes": ["The remaining notes are on the crystal's structure and ground state.", "Its volume ends 7% smaller than in the measured structure from which it began. The calculation leaves out thermal and zero-point expansion."]}, "run_times": {"this_property": ["HSE06 single point with band energies (52 atoms, 18 k-points, bands at 7 k-points): 45 s on 32 vCPUs (AMD EPYC).", "HSE06 single point with band energies (52 atoms, 8 k-points, bands at 5 k-points): 36 s on 16 vCPUs (AMD EPYC).", "r²SCAN+SOC single point with band energies (52 atoms, 24 k-points, with a search for the band edges over many further k-points): 42 s on 16 vCPUs (AMD EPYC).", "HSE06+SOC single point with band energies (52 atoms, 8 k-points, bands at 3 k-points): 3.2 min on 32 vCPUs (AMD EPYC).", "r²SCAN single point, 2 runs (52 atoms): 9 s (18 k-points) and 25 s (75 k-points) on 16 vCPUs (AMD EPYC).", "r²SCAN single point with band energies, 2 runs (52 atoms, 45 k-points): 33 s (bands at 60 k-points) and 43 s (bands at 151 k-points) on 16 vCPUs (AMD EPYC).", "Together these used 3.0 vCPU-hours."]}}